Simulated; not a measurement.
{"formula": "Ce2NpZrN6", "space_group": "P2_1/c", "property": "relaxed structure and formation energy", "method": {"name": "r²SCAN", "program": "dft", "known_error": "On compounds of Pa to Cm in our tests, with or without rVV10, it missed over 50 measured formation enthalpies by 0.07 to 0.08 eV per atom and 147 volumes by 2.2% on average."}, "notes": ["A learned potential took the relaxation's first steps, and DFT finished it. No distortion of lower symmetry was looked for, except any that an order of spins or orbitals brings, so the crystal may be unstable against one.", "The values with spin–orbit coupling rest on a further run, with no atom moved and the spins started along c. All the others leave it out. With Pa to Cm we haven't tested the coupling's effect on the formation energy against measurement, and it can differ much between functionals and between programs.", "The hull is built from a list of measured and predicted phases of these elements, in the same method. Most of those were relaxed by a learned potential and then loosely by DFT, which in a few left the potential's cell as it was.", "In our tests the cohesive energies of 22 transition metals missed by 0.4 eV per atom on average, and a compound carries its elements' errors in proportion.", "In our tests the cohesive energies of Th to Cm missed by up to 1 eV per atom.", "A label such as N1 counts that element's sites, in the structure's order.", "Our list of phases has no other structure of this formula, so none was compared.", "A partly filled 5f shell has several states in r²SCAN, and a calculation can end in one that is up to 0.1 eV per atom above the lowest, with another gap and another ranking of the magnetic orders.", "The moments on neptunium are the spins alone, without the orbital moment, which opposes the spin and is usually as large or larger. The real moments on neptunium, and their order, may be quite different, or they may vanish.", "Neptunium has no stable isotope, so this crystal is radioactive.", "With spin–orbit coupling a gap in r²SCAN is usually too narrow, so it needn't be nearer the real one than the gap without.", "r²SCAN can choose the wrong magnetic order, or give one to a crystal that really has none."], "caution": "Some of these results are doubtful; see the notes after them.", "structure": {"cell": {"a": 5.726, "b": 5.841, "c": 10.053, "beta": 124.45}, "sites": [["Ce", "4e", 0.2383, 0.0442, 0.7473], ["Np", "2a", 0, 0, 0], ["Zr", "2d", 0.5, 0, 0.5], ["N", "4e", 0.1274, 0.1978, 0.4345], ["N", "4e", 0.2342, 0.6881, 0.4376], ["N", "4e", 0.3732, 0.0462, 0.2493]], "relaxed_in": "r²SCAN", "before_relaxation": {"source": "a calculated one from the Alexandria database", "space_group": "P2_1/c", "cell": {"a": 5.762, "b": 5.87, "c": 10.076, "beta": 124.64}, "sites": [["Ce", "4e", 0.2375, 0.0466, 0.7474], ["Np", "2a", 0, 0, 0], ["Zr", "2d", 0.5, 0, 0.5], ["N", "4e", 0.1276, 0.2001, 0.4344], ["N", "4e", 0.2323, 0.6881, 0.4383], ["N", "4e", 0.3695, 0.046, 0.2471]]}}, "values": {"formation_energy_eV_per_atom": -1.561, "energy_above_hull_meV_per_atom": 27, "cohesive_energy_eV_per_atom": 6.23, "band_gap_eV": 0.98, "gap_is_direct": true, "least_direct_gap_eV": 0.98, "density_g_per_cm3": 8.3, "volume_Å3_per_atom": 13.86, "magnetic_order": "antiferromagnetic", "kind_of_order_is_decided_in_this_method": true, "net_moment_μB_per_formula_unit": 0.0, "formation_energy_with_spin_orbit_eV_per_atom": -1.594, "band_gap_with_spin_orbit_eV": 0.8, "dimensions_of_bonding": 3, "is_polar": false, "nearest_neighbours_Å": {"Np–N": 2.09, "Zr–N": 2.18, "Ce–N": 2.27}, "neighbours": {"Ce": "8 N at 2.27 to 3.01 Å, 4 Np at 3.36 to 3.78 Å and 4 Zr at 3.39 to 3.81 Å [2 more N at 3.53 to 3.56 Å]", "Np": "6 N (2 at 2.09, 2 at 2.15 and 2 at 2.20 Å) and 8 Ce at 3.36 to 3.78 Å [NpN₆ octahedron]", "Zr": "6 N (2 at 2.18, 2 at 2.21 and 2 at 2.22 Å) and 8 Ce at 3.39 to 3.81 Å [ZrN₆ octahedron]", "N1": "1 Np at 2.15 Å, 1 Zr at 2.18 Å and 3 Ce (1 at 2.32, 1 at 2.75 and 1 at 2.97 Å)", "N2": "1 Np at 2.09 Å, 1 Zr at 2.22 Å and 3 Ce (1 at 2.36, 1 at 2.74 and 1 at 3.01 Å)", "N3": "1 Np at 2.20 Å, 1 Zr at 2.21 Å and 2 Ce at 2.27 and 2.51 Å"}, "lowest_mixture_of_other_formulas": [{"formula": "Ce3NpN6", "space_group": "R-3", "share_of_atoms": 0.667, "formation_energy_eV_per_atom": -1.542, "structure_is_from": "Alexandria"}, {"formula": "NpZr3N6", "space_group": "R-3", "share_of_atoms": 0.333, "formation_energy_eV_per_atom": -1.681, "structure_is_from": "Alexandria"}], "energy_above_that_mixture_meV_per_atom": 27}, "notes_on_the_results": {"notes": ["Through its 8 N, Ce shares faces with 1 Np and 1 Zr, edges with 4 Ce, 2 Np and 2 Zr, and corners with 6 Ce, 1 Np and 1 Zr. Through its 6 N, Np shares faces with 2 Ce, edges with 4 Ce, and corners with 2 Ce and 6 Zr. Through its 6 N, Zr shares faces with 2 Ce, edges with 4 Ce, and corners with 2 Ce and 6 Np.", "The formation energy is relative to fcc Ce, α-Np, ω-Zr (lower in r²SCAN than its usual form) and N₂ molecules.", "Its gap is called direct or indirect in the zone of the magnetic cell, which is twice as large as the crystal's primitive cell and folds its bands. r²SCAN puts the filled 5f levels of neptunium too high and the empty ones too low, so the real gap may be much wider than r²SCAN's.", "Its band edges weren't searched for again with spin–orbit coupling, so its gap with that may be too wide."]}, "run_times": {"relaxation_and_ground_state": ["The learned potential PET-OMat, first guess at the structure, which DFT may not use (20 atoms): 12 s on 4 vCPUs (AMD EPYC).", "r²SCAN single point, 2 runs (20 atoms): 51 s (48 k-points, light settings) and 72 s (36 k-points, spin-polarised) on 4 vCPUs (Intel Xeon).", "r²SCAN single point, 21 runs (spin-polarised): from 32 s (20 atoms, 48 k-points, light settings) to 4.0 min (40 atoms, 80 k-points) on 16 vCPUs (Intel Xeon), summing to 35 min.", "r²SCAN relaxation (20 atoms, 72 k-points, spin-polarised, 10 steps): 3.0 min on 16 vCPUs (Intel Xeon).", "r²SCAN single point with band energies, 3 runs (40 atoms, spin-polarised): from 1.7 min (24 k-points, bands at 15 k-points) to 7.4 min (80 k-points, bands at 95 k-points) on 16 vCPUs (Intel Xeon), summing to 13 min.", "r²SCAN+SOC single point with band energies (40 atoms, 24 k-points, bands at 15 k-points): 14 min on 16 vCPUs (Intel Xeon).", "Together these used 17 vCPU-hours."]}}